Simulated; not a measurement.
{"formula": "Fe4Co3Rh", "space_group": "P4/mmm", "property": "relaxed structure and formation energy", "method": {"name": "r²SCAN", "program": "dft", "known_error": "On magnetic metals in our tests, it missed measured formation enthalpies by 0.08 eV per atom and volumes by 2% on average. Its competing phases and elements may have used any of our builds. Put on one zero, their energies agreed within 0.13 meV per atom in nine of ten, but about one magnetic run in fifty ended in another state."}, "notes": ["A learned potential took the relaxation's first steps, and DFT finished it. No distortion of lower symmetry was looked for, except any that an order of spins or orbitals brings, so the crystal may be unstable against one.", "The hull is built from a list of measured and predicted phases of these elements, in the same method. Most of those were relaxed by a learned potential and then loosely by DFT, which in a few left the potential's cell as it was.", "In our tests the cohesive energies of 22 transition metals missed by 0.4 eV per atom on average, and a compound carries its elements' errors in proportion.", "The states at the Fermi level are averaged over about 0.1 eV.", "A label such as Co1 counts that element's sites, in the structure's order.", "The formation energy is relative to ferromagnetic bcc Fe, ferromagnetic fcc Co (lower in r²SCAN than its usual form) and fcc Rh.", "Our list of phases has no other structure of this formula, so none was compared.", "r²SCAN puts the magnetic metals Cr, Fe and Co too low in energy beside many of their compounds, so one that has been made can seem unstable, most of all where that element is among its competing phases. In our tests, the formation energies of CoSb, Co₂P, Zr₂Co, HfCo₂, FeGe, FeSi and Cr₃Si lay about 0.1 to 0.2 eV per atom above measured ones, but those of Pt's alloys with Cr or Fe (CrPt₃, FePt, FePt₃ and Fe₃Pt) lay about as far below.", "The calculation leaves out spin–orbit coupling, which is strong on Rh, and can change or remove the moments, and with them the order and any gap.", "r²SCAN can give a metal moments that are too large, or that the real one lacks, and can choose the wrong order."], "structure": {"cell": {"a": 4.069, "c": 5.786}, "sites": [["Fe", "4i", 0, 0.5, 0.2417], ["Co", "1a", 0, 0, 0], ["Co", "1b", 0, 0, 0.5], ["Co", "1c", 0.5, 0.5, 0], ["Rh", "1d", 0.5, 0.5, 0.5]], "relaxed_in": "r²SCAN", "before_relaxation": {"source": "a calculated one from the Alexandria database", "space_group": "P4/mmm", "cell": {"a": 4.078, "c": 5.821}, "sites": [["Fe", "4i", 0, 0.5, 0.2399], ["Co", "1a", 0, 0, 0], ["Co", "1b", 0, 0, 0.5], ["Co", "1c", 0.5, 0.5, 0], ["Rh", "1d", 0.5, 0.5, 0.5]]}}, "values": {"formation_energy_eV_per_atom": -0.202, "energy_above_hull_meV_per_atom": 20, "cohesive_energy_eV_per_atom": 4.99, "band_gap_eV": 0.0, "states_at_fermi_level_per_eV_per_atom": 0.47, "unenhanced_sommerfeld_coefficient_mJ_per_K2_per_mol_of_atoms": 1.1, "density_g_per_cm3": 8.72, "volume_Å3_per_atom": 11.98, "magnetic_order": "ferromagnetic", "kind_of_order_is_decided_in_this_method": true, "net_moment_μB_per_formula_unit": 18.88, "dimensions_of_bonding": 3, "is_polar": false, "nearest_neighbours_Å": {"Fe–Co": 2.47, "Fe–Rh": 2.52}, "neighbours": {"Fe": "6 Co (4 at 2.47 and 2 at 2.52 Å), 2 Rh at 2.52 Å and 5 Fe (1 at 2.80 and 4 at 2.88 Å)", "Co1": "8 Fe at 2.47 Å and 6 Co (4 at 2.88 and 2 at 2.89 Å)", "Co2": "8 Fe at 2.52 Å, 4 Rh at 2.88 Å and 2 Co at 2.89 Å", "Co3": "8 Fe at 2.47 Å, 4 Co at 2.88 Å and 2 Rh at 2.89 Å", "Rh": "8 Fe at 2.52 Å and 6 Co (4 at 2.88 and 2 at 2.89 Å)"}, "lowest_mixture_of_other_formulas": [{"formula": "FeCo", "space_group": "Pm-3m", "share_of_atoms": 0.75, "formation_energy_eV_per_atom": -0.219, "structure_is_from": "the Materials Project"}, {"formula": "FeRh", "space_group": "Pm-3m", "share_of_atoms": 0.25, "formation_energy_eV_per_atom": -0.235, "structure_is_from": "the Materials Project"}], "energy_above_that_mixture_meV_per_atom": 20}, "run_times": {"relaxation_and_ground_state": ["The learned potential PET-OMat, first guess at the structure, which DFT may not use (8 atoms): 5 s on 4 vCPUs (AMD EPYC).", "r²SCAN single point, 18 runs: from 10 s (8 atoms, 96 k-points, spin-polarised) to 52 s (8 atoms, 360 k-points, spin-polarised, light settings) on 4 vCPUs (Intel Xeon), summing to 7.0 min.", "r²SCAN single point, 7 runs (spin-polarised): from 15 s (16 atoms, 180 k-points, light settings) to 45 s (16 atoms, 200 k-points, light settings) on 16 vCPUs (Intel Xeon), summing to 2.9 min.", "r²SCAN relaxation, 4 runs (8 atoms, 392 k-points, spin-polarised): from 12 s (2 steps) to 53 s (12 steps) on 16 vCPUs (Intel Xeon), summing to 1.7 min.", "r²SCAN single point with band energies (8 atoms, 864 k-points, bands at 205 k-points, spin-polarised): 21 s on 16 vCPUs (Intel Xeon).", "Together these used 1.8 vCPU-hours."]}}